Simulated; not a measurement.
{"formula": "Ta3WCr8", "space_group": "P3m1", "property": "relaxed structure and formation energy", "method": {"name": "r²SCAN", "program": "dft", "known_error": "On alloys and other crystals with few anions or none in our tests, it missed measured formation enthalpies by 0.05 eV per atom and volumes by 1.5% on average. Its competing phases and elements may have used any of our builds. Put on one zero, their energies agreed within 0.13 meV per atom in nine of ten, but about one magnetic run in fifty ended in another state."}, "notes": ["A learned potential took the relaxation's first steps, and DFT finished it. No distortion of lower symmetry was looked for, except any that an order of spins or orbitals brings, so the crystal may be unstable against one.", "The values with spin–orbit coupling rest on a further run, with no atom moved. All the others leave it out.", "The hull is built from a list of measured and predicted phases of these elements, in the same method. Most of those were relaxed by a learned potential and then loosely by DFT, which in a few left the potential's cell as it was.", "In our tests the cohesive energies of 22 transition metals missed by 0.4 eV per atom on average, and a compound carries its elements' errors in proportion.", "The states at the Fermi level are averaged over about 0.1 eV.", "A label such as Ta1 counts that element's sites, in the structure's order.", "The formation energy is relative to bcc Ta, bcc W and antiferromagnetic bcc Cr.", "Our list of phases has no other structure of this formula, so none was compared.", "r²SCAN puts the magnetic metals Cr, Fe and Co too low in energy beside many of their compounds, so one that has been made can seem unstable, most of all where that element is among its competing phases. In our tests, the formation energies of CoSb, Co₂P, Zr₂Co, HfCo₂, FeGe, FeSi and Cr₃Si lay about 0.1 to 0.2 eV per atom above measured ones, but those of Pt's alloys with Cr or Fe (CrPt₃, FePt, FePt₃ and Fe₃Pt) lay about as far below."], "structure": {"cell": {"a": 4.849, "c": 7.947}, "sites": [["Ta", "1a", 0, 0, 0], ["Ta", "1a", 0, 0, 0.3829], ["Ta", "1b", "1/3", "2/3", 0.5053], ["W", "1b", "1/3", "2/3", 0.8854], ["Cr", "1c", "2/3", "1/3", 0.4444], ["Cr", "1c", "2/3", "1/3", 0.9418], ["Cr", "3d", 0.4965, 0.5035, 0.1919], ["Cr", "3d", 0.8365, 0.1635, 0.6946]], "relaxed_in": "r²SCAN", "before_relaxation": {"source": "a calculated one from the Alexandria database", "space_group": "P3m1", "cell": {"a": 4.875, "c": 8.005}, "sites": [["Ta", "1a", 0, 0, 0], ["Ta", "1a", 0, 0, 0.3824], ["Ta", "1b", "1/3", "2/3", 0.5051], ["W", "1b", "1/3", "2/3", 0.8851], ["Cr", "1c", "2/3", "1/3", 0.4441], ["Cr", "1c", "2/3", "1/3", 0.942], ["Cr", "3d", 0.4965, 0.5035, 0.1918], ["Cr", "3d", 0.8366, 0.1634, 0.6943]]}}, "values": {"formation_energy_eV_per_atom": 0.125, "energy_above_hull_meV_per_atom": 147, "cohesive_energy_eV_per_atom": 4.85, "band_gap_eV": 0.0, "states_at_fermi_level_per_eV_per_atom": 0.93, "unenhanced_sommerfeld_coefficient_mJ_per_K2_per_mol_of_atoms": 2.19, "density_g_per_cm3": 11.73, "volume_Å3_per_atom": 13.48, "magnetic_order": "none", "formation_energy_with_spin_orbit_eV_per_atom": 0.122, "band_gap_with_spin_orbit_eV": 0.0, "states_at_fermi_level_with_spin_orbit_per_eV_per_atom": 0.94, "dimensions_of_bonding": 3, "is_polar": true, "nearest_neighbours_Å": {"Cr–Cr": 2.37, "Ta–Cr": 2.79, "W–Cr": 2.79}, "neighbours": {"Ta1": "12 Cr (3 at 2.79, 3 at 2.84 and 6 at 2.86 Å), 3 W at 2.94 Å and 1 Ta at 3.04 Å", "Ta2": "12 Cr (3 at 2.83, 3 at 2.84 and 6 at 2.86 Å) and 4 Ta (3 at 2.96 and 1 at 3.04 Å)", "Ta3": "12 Cr (6 at 2.84 and 6 at 2.85 Å), 3 Ta at 2.96 Å and 1 W at 3.02 Å", "W": "12 Cr (3 at 2.79, 3 at 2.83 and 6 at 2.86 Å) and 4 Ta (3 at 2.94 and 1 at 3.02 Å)", "Cr1": "6 Cr (3 at 2.45 and 3 at 2.46 Å) and 6 Ta at 2.84 Å [icosahedron]", "Cr2": "6 Cr (3 at 2.43 and 3 at 2.45 Å), 3 W at 2.83 Å and 3 Ta at 2.84 Å [icosahedron]", "Cr3": "6 Cr at 2.37 to 2.48 Å, 1 W at 2.79 Å and 5 Ta (1 at 2.84 and 4 at 2.86 Å) [icosahedron]", "Cr4": "6 Cr at 2.38 to 2.47 Å, 4 Ta (1 at 2.79, 1 at 2.83 and 2 at 2.85 Å) and 2 W at 2.86 Å [icosahedron]"}, "lowest_mixture_of_other_formulas": [{"formula": "Cr", "share_of_atoms": 0.667}, {"formula": "Ta3W", "space_group": "Immm", "share_of_atoms": 0.333, "formation_energy_eV_per_atom": -0.064, "structure_is_from": "Alexandria"}], "energy_above_that_mixture_meV_per_atom": 147}, "notes_on_the_results": {"notes": ["No lower state came from starting with parallel or opposed spins."]}, "run_times": {"relaxation_and_ground_state": ["The learned potential PET-OMat, first guess at the structure, which DFT may not use (12 atoms): 8 s on 4 vCPUs (Intel Xeon).", "r²SCAN single point, 19 runs (12 atoms): from 17 s (243 k-points, light settings) to 3.9 min (240 k-points, spin-polarised, light settings) on 4 vCPUs (AMD EPYC), summing to 16 min.", "r²SCAN single point, 5 runs (spin-polarised, light settings): from 23 s (12 atoms, 243 k-points) to 1.9 min (24 atoms, 144 k-points) on 16 vCPUs (AMD EPYC), summing to 4.8 min.", "r²SCAN relaxation, 3 runs (12 atoms): from 14 s (288 k-points, 5 steps) to 55 s (243 k-points, spin-polarised, 8 steps) on 16 vCPUs (AMD EPYC), summing to 1.9 min.", "r²SCAN single point with band energies (12 atoms, 320 k-points, bands at 190 k-points): 17 s on 16 vCPUs (AMD EPYC).", "r²SCAN single point with density of states (12 atoms, 144 k-points, 1,152-point k-mesh for the density of states): 14 s on 16 vCPUs (AMD EPYC).", "r²SCAN+SOC single point with density of states (12 atoms, 144 k-points, 1,152-point k-mesh for the density of states): 44 s on 16 vCPUs (AMD EPYC).", "Together these used 3.2 vCPU-hours."]}}